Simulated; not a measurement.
{"formula": "Tc2O3Br4", "space_group": "C2/m", "property": "electric field gradients and quadrupole couplings", "method": {"name": "r²SCAN+rVV10", "program": "dft", "known_error": "In our tests on 74 crystals, none a known magnet or with a U, 83 quadrupole couplings lay typically 10% from the measured ones, but small ones can be far off, and in four salts with nearly degenerate d orbitals Fe's Mössbauer splittings were mostly 1.6 to 3 times too large."}, "notes": ["The gradients are for atoms at rest. Vzz is the tensor's principal value of largest size. A coupling is the size of eQVzz/h, for the isotope's tabulated quadrupole moment Q (Stone, IAEA, INDC(NDS)-0833, 2021). A site's number counts its element's sites in the structure's order.", "The gradients are those of the magnetic state, whose order, uneven filling of the orbitals or slight distortion can give a site a gradient or an asymmetry that the structure's symmetry forbids. Where it makes a site's atoms differ, the largest is given. An NQR line leaves out the hyperfine field of that order, which would split it.", "The remaining notes are on the crystal's structure and ground state.", "Without a U, r²SCAN+rVV10 can turn an insulating oxide or halide with moments into a metal.", "r²SCAN+rVV10 can give a metal moments that are too large, or that the real one lacks, and can choose the wrong order."], "caution": "Some of these results are doubtful; see the notes after them.", "values": {"sites": {"Tc": {"Vzz_1e21_V_per_m2": -14.1, "asymmetry": 0.48, "isotope": "99Tc", "quadrupole_coupling_size_MHz": 43.8, "highest_NQR_line_MHz": 7.17}, "O1": {"Vzz_1e21_V_per_m2": -4.89, "asymmetry": 1.0, "isotope": "17O", "quadrupole_coupling_size_MHz": 3.03, "highest_NQR_line_MHz": 0.801}, "O2": {"Vzz_1e21_V_per_m2": -1.8, "asymmetry": 0.79, "isotope": "17O", "quadrupole_coupling_size_MHz": 1.12, "highest_NQR_line_MHz": 0.306}, "Br1": {"Vzz_1e21_V_per_m2": -30.5, "asymmetry": 0.31, "Vzz_axis": "along b", "isotope": "79Br", "quadrupole_coupling_size_MHz": 227, "highest_NQR_line_MHz": 116}, "Br2": {"Vzz_1e21_V_per_m2": 36.3, "asymmetry": 0.24, "Vzz_axis": "towards a neighbouring Tc", "isotope": "79Br", "quadrupole_coupling_size_MHz": 271, "highest_NQR_line_MHz": 137}}}, "structure": {"cell": {"a": 15.984, "b": 3.701, "c": 6.851, "beta": 99.81}, "sites": [["Tc", "4i", 0.0496, 0, 0.2604], ["O", "2a", 0, 0, 0], ["O", "4i", 0.4512, 0, 0.7281], ["Br", "4i", 0.1014, 0, 0.6417], ["Br", "4i", 0.1968, 0, 0.2106]], "relaxed_in": "r²SCAN+rVV10", "starting_structure": "a guess, made by putting other elements into another crystal's structure, and relaxing or resizing it with learned potentials"}, "ground_state": {"method": "r²SCAN+rVV10", "program": "dft", "energy_above_hull_meV_per_atom": 18, "magnetic_order": "antiferromagnetic"}, "notes_on_the_results": {"notes": ["By Löwdin's projections, Br1's p orbital along the axis of Vzz holds 1.91 electrons, and the two across it 1.68 each on average; Br2's p orbital along the axis of Vzz holds 1.53 electrons, and the two across it 1.86 each on average. These counts move charge from anions to cations, so they compare only between sites with like neighbours, and to about 0.03 electron. In our tests such counts followed large changes of a gradient, but not always those of about 10%.", "At Tc, O1 and O2, a coarser mesh of k-points may change the gradient by up to a quarter, or by 0.04 × 10²¹ V/m² where it is small.", "Where the asymmetry is near 1, Vzz's sign and axis say little.", "The remaining notes are on the crystal's structure and ground state.", "The crystal's relaxation began in space group P-1 with 9 atoms in the primitive cell, and ended within 0.03 Å of the higher symmetry of space group C2/m."]}, "run_times": {"this_property": ["r²SCAN+rVV10 single point with electric field gradients, 2 runs (9 atoms, spin-polarised): 2.4 min (952 k-points) and 6.6 min (2,160 k-points) on 16 vCPUs (AMD EPYC).", "r²SCAN+rVV10 single point (9 atoms, 504 k-points, spin-polarised): 1.7 min on 16 vCPUs (AMD EPYC).", "Together these used 2.9 vCPU-hours."]}}